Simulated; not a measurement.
{"formula": "Sr2MnCrN4", "space_group": "Pmmn", "property": "band gap", "method": {"name": "HSE06, without phonons or spin–orbit coupling", "program": "dft", "known_error": "In our tests on 44 magnetic insulators of 3d metals, HSE06 missed the measured gap, mostly an edge of absorption, by 0.7 eV on average, and was usually too wide."}, "notes": ["Whether the gap is direct is judged in the zone of the magnetic cell, which is twice as large as the crystal's primitive cell and folds its bands.", "The remaining notes are on the crystal's structure and ground state.", "r²SCAN can choose the wrong magnetic order, or give one to a crystal that really has none."], "values": {"band_gap_eV": 1.54, "gap_type": "indirect", "least_direct_gap_eV": 1.67}, "structure": {"origin_choice": 2, "cell": {"a": 5.661, "b": 6.902, "c": 6.018}, "sites": [["Sr", "4e", 0.25, 0.0026, 0.2531], ["Mn", "2a", 0.25, 0.25, 0.7143], ["Cr", "2b", 0.25, 0.75, 0.6852], ["N", "4e", 0.25, 0.5291, 0.8323], ["N", "4f", 0.5083, 0.25, 0.491]], "relaxed_in": "r²SCAN", "starting_structure": "a calculated one from the Alexandria database"}, "ground_state": {"method": "r²SCAN", "program": "dft", "energy_above_hull_meV_per_atom": 73, "band_gap_eV": 0.7, "magnetic_order": "antiferromagnetic"}, "run_times": {"this_property": ["HSE06 single point with band energies (32 atoms, 16 k-points, bands at 4 k-points, spin-polarised): 2.0 min on 16 vCPUs (AMD EPYC)."]}}